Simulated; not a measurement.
{"formula": "Pd8AgSn2", "space_group": "Immm", "property": "relaxed structure and formation energy", "method": {"name": "r²SCAN", "program": "dft", "known_error": "On alloys and other crystals with few anions or none in our tests, it missed measured formation enthalpies by 0.05 eV per atom and volumes by 1.5% on average. Its competing phases and elements may have used any of our builds. Put on one zero, their energies agreed within 0.13 meV per atom in nine of ten, but about one magnetic run in fifty ended in another state."}, "notes": ["A learned potential took the relaxation's first steps, and DFT finished it. No distortion of lower symmetry was looked for, except any that an order of spins or orbitals brings, so the crystal may be unstable against one.", "The values with spin–orbit coupling rest on a further run, with no atom moved. All the others leave it out.", "The hull is built from a list of measured and predicted phases of these elements, in the same method. Most of those were relaxed by a learned potential and then loosely by DFT, which in a few left the potential's cell as it was.", "In our tests the cohesive energies of 22 transition metals missed by 0.4 eV per atom on average, and a compound carries its elements' errors in proportion.", "The states at the Fermi level are averaged over about 0.1 eV.", "A label such as Pd1 counts that element's sites, in the structure's order.", "The formation energy is relative to fcc Pd (ferromagnetic in r²SCAN, unlike the real metal; the moments lower that metal by about 10 meV per Pd atom), fcc Ag and grey Sn.", "Our list of phases has no other structure of this formula, so none was compared.", "r²SCAN puts grey tin, the reference for Sn, about 0.1 eV per atom too far below white tin, the metal (against the real difference in Mehl et al., arXiv:2010.07168). So a metal's formation energy can be about 0.1 eV too high for each Sn atom, as our fit to measured intermetallics also finds, with a wide scatter. That changes its energy above the hull only where elemental Sn is a competing phase."], "structure": {"cell": {"a": 4.168, "b": 7.267, "c": 12.021}, "sites": [["Pd", "4g", 0, 0.2909, 0], ["Pd", "4i", 0, 0, 0.1529], ["Pd", "8l", 0, 0.2295, 0.3404], ["Ag", "2b", 0, 0.5, 0.5], ["Sn", "4j", 0.5, 0, 0.3146]], "relaxed_in": "r²SCAN", "before_relaxation": {"source": "a calculated one from the Alexandria database", "space_group": "Immm", "cell": {"a": 4.23, "b": 7.308, "c": 12.121}, "sites": [["Pd", "4g", 0, 0.2923, 0], ["Pd", "4i", 0, 0, 0.1522], ["Pd", "8l", 0, 0.2272, 0.3413], ["Ag", "2b", 0, 0.5, 0.5], ["Sn", "4j", 0.5, 0, 0.3128]]}}, "values": {"formation_energy_eV_per_atom": -0.34, "energy_above_hull_meV_per_atom": 43, "cohesive_energy_eV_per_atom": 4.18, "band_gap_eV": 0.0, "states_at_fermi_level_per_eV_per_atom": 0.33, "unenhanced_sommerfeld_coefficient_mJ_per_K2_per_mol_of_atoms": 0.77, "density_g_per_cm3": 10.91, "volume_Å3_per_atom": 16.55, "magnetic_order": "none", "formation_energy_with_spin_orbit_eV_per_atom": -0.335, "band_gap_with_spin_orbit_eV": 0.0, "states_at_fermi_level_with_spin_orbit_per_eV_per_atom": 0.33, "dimensions_of_bonding": 3, "is_polar": false, "nearest_neighbours_Å": {"Pd–Sn": 2.69, "Pd–Ag": 2.75}, "neighbours": {"Pd1": "2 Sn at 2.70 Å, 7 Pd (2 at 2.80, 4 at 2.84 and 1 at 3.04 Å) and 2 Ag at 2.97 Å", "Pd2": "2 Ag at 2.78 Å, 8 Pd (4 at 2.80 and 4 at 2.87 Å) and 2 Sn at 2.85 Å [cuboctahedron]", "Pd3": "3 Sn (2 at 2.69 and 1 at 2.71 Å), 1 Ag at 2.75 Å and 8 Pd at 2.80 to 3.34 Å", "Ag": "12 Pd (4 at 2.75, 4 at 2.78 and 4 at 2.97 Å) [cuboctahedron]", "Sn": "10 Pd at 2.69 to 2.85 Å"}, "shortest_distances_of_other_pairs_Å": {"Ag–Sn": 3.78}, "lowest_mixture_of_other_formulas": [{"formula": "Pd3Sn", "space_group": "Pm-3m", "share_of_atoms": 0.545, "formation_energy_eV_per_atom": -0.5, "structure_is_from": "the Materials Project"}, {"formula": "Pd5Sn", "space_group": "Cmme", "share_of_atoms": 0.273, "formation_energy_eV_per_atom": -0.353, "structure_is_by_analogy": true}, {"formula": "PdAg", "space_group": "R-3m", "share_of_atoms": 0.182, "formation_energy_eV_per_atom": -0.076, "structure_is_from": "the Materials Project"}], "energy_above_that_mixture_meV_per_atom": 43}, "notes_on_the_results": {"notes": ["No lower state came from starting with parallel spins."]}, "run_times": {"relaxation_and_ground_state": ["The learned potential PET-MAD, first guess at the structure, which DFT may not use (11 atoms): 10 s on 4 vCPUs (Intel Xeon).", "r²SCAN single point, 5 runs (11 atoms): from 17 s (192 k-points, light settings) to 48 s (192 k-points, spin-polarised, light settings) on 4 vCPUs (Intel Xeon), summing to 2.7 min.", "r²SCAN relaxation, 2 runs (11 atoms, 5 steps): 11 s (225 k-points) and 12 s (480 k-points) on 16 vCPUs (AMD EPYC).", "r²SCAN single point with band energies (11 atoms, 240 k-points, bands at 192 k-points): 13 s on 16 vCPUs (AMD EPYC).", "r²SCAN single point with density of states (11 atoms, 135 k-points, 1,080-point k-mesh for the density of states): 11 s on 16 vCPUs (AMD EPYC).", "r²SCAN+SOC single point with density of states (11 atoms, 135 k-points, 1,080-point k-mesh for the density of states): 57 s on 16 vCPUs (Intel Xeon).", "Together these used 39 vCPU-minutes."]}}